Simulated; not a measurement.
{"formula": "Hf5TiN6", "space_group": "C2/m", "property": "surface energy and work function", "of": {"face": "(0 0 1)", "termination": "half a plane of Hf, with 3 N at 1.30 Å beneath it as cut"}, "method": {"name": "r²SCAN on a slab", "program": "dft", "known_error": "In our r²SCAN tests, work functions were 0.2 eV too low on average and up to 0.7 (37 faces of 16 crystals), and five elements' mean surface energies within 21% of measurement; compounds' are untested."}, "notes": ["The surface stress is rough: in our test on one face of a metal, it went from 0.8 to 1.9 N/m with the mesh and the thickness.", "The cut leaves half of one plane on each side, and a face that ends in a whole plane can have very different values.", "The slab is bare and stoichiometric. A learned potential (PET-OMat) chose its cut and starting positions, from which r²SCAN relaxed it. A reconstruction may have been missed, and no other thickness was tried.", "The values leave out spin–orbit coupling."], "values": {"surface_energy_J_per_m2": 2.93, "work_function_eV": 4.2, "tensile_surface_stress_averaged_over_directions_N_per_m": 1.5, "outer_atoms_move_out_from_slab_middle_A": {"Hf": -0.21}}, "structure": {"cell": {"a": 5.496, "b": 9.52, "c": 5.494, "beta": 109.43}, "sites": [["Hf", "2a", 0, 0, 0], ["Hf", "4g", 0, 0.336, 0], ["Hf", "4h", 0, 0.1658, 0.5], ["Ti", "2d", 0, 0.5, 0.5], ["N", "4i", 0.2505, 0, 0.7484], ["N", "8j", 0.2488, 0.3336, 0.7483]], "relaxed_in": "r²SCAN", "starting_structure": "a calculated one from the Alexandria database", "slab": {"atoms": 48, "thickness_A": 10.4, "surface_cell": {"a": 5.5, "b": 9.52, "gamma": 90.0}}}, "ground_state": {"method": "r²SCAN", "program": "dft", "energy_above_hull_meV_per_atom": 40, "magnetic_order": "none"}, "notes_on_the_results": {"notes": ["The cut breaks 45.9 Hf–Hf (3.12 to 3.20 Å), 34.4 Hf–N (2.23 to 2.27 Å) and 11.5 Hf–Ti (3.16 to 3.17 Å) bonds per nm², for the two new faces together.", "Another cut of this face gives 2.85 J/m²."]}, "run_times": {"this_property": ["The learned potential PET-OMat, first guess at the structure, which DFT may not use (12 atoms): 9 s on 4 vCPUs (Intel Xeon).", "The learned potential PET-OMat, screening and relaxations of candidate slabs, 3 runs (at most 112 atoms): from 24 s (1 face) to 4.5 min (17 faces) on 16 vCPUs, summing to 5.8 min.", "r²SCAN relaxation in a fixed cell, 3 runs (cell with vacuum): from 97 s (48 atoms, 28 k-points, 6 steps) to 2.0 min (60 atoms, 24 k-points, 6 steps) on 16 vCPUs, summing to 5.5 min.", "r²SCAN relaxation in a fixed cell (60 atoms, 30 k-points, cell with vacuum, 6 steps): 7 s on one H100 GPU.", "r²SCAN single point, 5 runs: from 74 s (12 atoms, 1,566 k-points) to 2.0 min (24 atoms, 780 k-points) on 16 vCPUs (AMD EPYC), summing to 8.1 min.", "r²SCAN single point, 2 runs: 4 s (12 atoms, 1,624 k-points) and 7 s (60 atoms, 56 k-points, cell with vacuum) on one H100 GPU.", "Together these used 5.2 vCPU-hours and 18 s of an H100.", "These runs were for 4 cuts of its faces together."]}}